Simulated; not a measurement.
{"formula": "Ba3MgNb2O9", "space_group": "P-3m1", "property": "elastic stiffness", "method": {"name": "r²SCAN, from the stresses under strains of about 1% with the atoms relaxed, at 0 K", "program": "dft", "known_error": "In our tests of r²SCAN on semiconductors and insulators without moments, the bulk modulus was typically 6% from the measured one (167 crystals), and the shear modulus 4%, mostly too high (57)."}, "notes": ["The constants are the independent ones, in Voigt's notation, with x along a and y in the plane of a and b.", "The first three moduli are a polycrystal's, as Hill's means of Reuss's and Voigt's bounds, and they give the sound speeds and the Debye temperature. The hydrostatic bulk modulus is a single crystal's, in the limit of zero pressure. The minimum conductivity is Cahill's estimate of what vibrations alone would carry in the same solid fully disordered, at high temperature, and isn't the crystal's.", "An elastically stable crystal can still have unstable vibrations.", "The remaining notes are on the crystal's structure and ground state.", "In a wide-gap oxide of Ti, V, Nb, Ta, Mo or W, the gap in r²SCAN is typically 0 to 15% below the measured edge of absorption, by our tests."], "values": {"bulk_modulus_GPa": 142, "shear_modulus_GPa": 87.7, "young_modulus_GPa": 218, "poisson_ratio": 0.24, "elastically_stable": true, "elastic_constants_GPa": {"C11": 267, "C12": 83.7, "C13": 74.3, "C33": 280, "C44": 79.6, "C14": 12.7}, "density_g_per_cm3": 6.18, "hydrostatic_bulk_modulus_GPa": 142, "bulk_modulus_bounds_GPa": [142, 142], "shear_modulus_bounds_GPa": [86.5, 88.9], "universal_anisotropy_index": 0.14, "bulk_over_shear_modulus": 1.62, "young_moduli_along_x_y_z_GPa": [227, 227, 248], "linear_compressibilities_along_x_y_z_per_TPa": [2.36, 2.36, 2.32], "longitudinal_sound_speed_km_per_s": 6.47, "transverse_sound_speed_km_per_s": 3.77, "mean_sound_speed_km_per_s": 4.18, "debye_temperature_K": 520, "minimum_lattice_thermal_conductivity_W_per_m_K": 1.4}, "measured": ["Measured: density 6.211 g/cm³ (hexagonal perovskite, ceramic, X-ray density).", "Measured: density 6.211 g/cm³ (perovskite, theoretical density from lattice constants).", "Measured: density 6.236 g/cm³ (1:2 ordered hexagonal perovskite, theoretical density from lattice parameters)."], "structure": {"cell": {"a": 5.785, "c": 7.1}, "sites": [["Ba", "1a", 0, 0, 0], ["Ba", "2d", "1/3", "2/3", 0.3331], ["Mg", "1b", 0, 0, 0.5], ["Nb", "2d", "1/3", "2/3", 0.8211], ["O", "3e", 0.5, 0, 0], ["O", "6i", 0.1718, 0.8282, 0.6745]], "relaxed_in": "r²SCAN", "starting_structure": "a measured one from the Crystallography Open Database"}, "ground_state": {"method": "r²SCAN", "program": "dft", "energy_above_hull_meV_per_atom": 0, "magnetic_order": "none"}, "run_times": {"this_property": ["r²SCAN relaxation in a fixed cell for the elastic constants, 4 runs (15 atoms, 100 k-points): from 21 s to 58 s (both of those: 7 steps) on 16 vCPUs (AMD EPYC), summing to 2.2 min."]}}